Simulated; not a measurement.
{"formula": "C6H5FN2O4", "space_group": "Pc", "property": "relaxed structure and formation energy", "method": {"name": "r²SCAN+rVV10", "program": "dft", "known_error": "On molecular and organic crystals with hydrogen in our tests, none with a Hubbard U, it put 14 formation energies 0.1 eV per atom below their measured enthalpies, and made volumes 5% too small, on average. Its competing phases and elements may have used any of our builds. Put on one zero, their energies agreed within 0.13 meV per atom in nine of ten, but about one magnetic run in fifty ended in another state."}, "notes": ["DFT took every step of the relaxation. No distortion of lower symmetry was looked for, except any that an order of spins or orbitals brings, so the crystal may be unstable against one.", "The hull is built from a list of measured and predicted phases of these elements, in the same method. Most of those were relaxed by a learned potential and then loosely by DFT, which in a few left the potential's cell as it was.", "The formation energy leaves out zero-point energy, which matters with so much hydrogen, and in our tests those of compounds rich in N–H bonds lay 0.06 to 0.19 eV per atom below their measured enthalpies.", "The cohesive energy is relative to free atoms, and not to free molecules.", "An organic compound can lie far above the hull and still keep, since its bonds change only over high barriers.", "The groups are judged by their atoms' distances, and leave out bonds to metals.", "A label such as C1 counts that element's sites, in the structure's order.", "The formation energy is relative to graphite, H₂ molecules, O₂ molecules, N₂ molecules and F₂ molecules.", "In a crystal of molecules, the gap in r²SCAN+rVV10 was typically 35 to 45% narrower than by G₀W₀ in our tests."], "caution": "Some of these results are doubtful; see the notes after them.", "values": {"formation_energy_eV_per_atom": -0.615, "energy_above_hull_meV_per_atom": 210, "cohesive_energy_eV_per_atom": 5.05, "band_gap_eV": 3.7, "gap_is_direct": false, "least_direct_gap_eV": 3.74, "density_g_per_cm3": 1.62, "volume_Å3_per_atom": 10.73, "magnetic_order": "none", "covalent_groups_of_non_metals_per_formula_unit": {"C6H5FN2O4": 1}, "dimensions_of_bonding": 0, "is_polar": true, "nearest_neighbours_Å": {"H–O": 1.01, "H–N": 1.03, "C–H": 1.08, "C–O": 1.22, "C–F": 1.33, "C–N": 1.36}, "neighbours": {"C1": "2 H at 1.09 Å (107° apart), 1 N at 1.45 Å and 1 C at 1.51 Å (N–C–C 111°)", "C2": "2 O at 1.22 and 1.30 Å (125° apart) and 1 C at 1.51 Å", "C3": "1 O at 1.24 Å and 2 N at 1.36 and 1.37 Å", "C4": "1 H at 1.08 Å, 1 C at 1.35 Å and 1 N at 1.37 Å (C–C–N 122°)", "C5": "1 O at 1.22 Å, 1 N at 1.40 Å and 1 C at 1.44 Å", "C6": "1 F at 1.33 Å and 2 C at 1.35 and 1.44 Å", "H1, H3 and H4": "1 C at 1.08 to 1.09 Å", "H2": "1 N at 1.03 Å, facing 1 O at 1.76 Å (N–H···O 168°)", "H5": "1 O at 1.01 Å, facing 1 O at 1.59 Å (O–H···O 175°)", "O1, O2 and O4": "1 C at 1.22 to 1.24 Å", "O3": "1 H at 1.01 Å and 1 C at 1.30 Å", "N1": "3 C (2 at 1.37 and 1 at 1.45 Å)", "N2": "1 H at 1.03 Å and 2 C at 1.36 and 1.40 Å (C–N–C 128°)", "F": "1 C at 1.33 Å"}, "lowest_mixture_of_other_formulas": [{"formula": "C3H3O3N3", "space_group": "C2/c", "share_of_atoms": 0.278, "formation_energy_eV_per_atom": -0.711, "structure_is_from": "the Materials Project"}, {"formula": "NH4HF2", "space_group": "Pmna", "share_of_atoms": 0.222, "formation_energy_eV_per_atom": -1.183, "structure_is_from": "the Materials Project"}, {"formula": "C", "share_of_atoms": 0.194}, {"formula": "CO2", "space_group": "Pa-3", "share_of_atoms": 0.167, "formation_energy_eV_per_atom": -1.384, "structure_is_from": "the Materials Project"}, {"formula": "NH4HCO3", "space_group": "Pccn", "share_of_atoms": 0.139, "formation_energy_eV_per_atom": -0.965, "structure_is_from": "the Materials Project"}], "energy_above_that_mixture_meV_per_atom": 210}, "measured": ["The calculation began from the structure of COD 2215831 (doi:10.1107/S1600536807046454).", "Measured: volume 10.93 Å³/atom (298 K, diffraction)."], "structure": {"cell": {"a": 6.574, "b": 5.096, "c": 11.563, "beta": 85.55}, "sites": [["C", "2a", 0, -0.0325, 0], ["C", "2a", 0.0588, 0.2309, 0.5889], ["C", "2a", 0.1339, 0.2333, 0.3196], ["C", "2a", 0.2969, 0.1504, 0.8867], ["C", "2a", 0.4364, 0.0475, 0.2055], ["C", "2a", 0.4365, 0.1496, 0.7951], ["H", "2a", -0.0083, 0.164, 0.0372], ["H", "2a", 0.2678, 0.378, 0.1693], ["H", "2a", 0.2963, 0.3007, 0.9526], ["H", "2a", 0.8474, 0.0818, 0.4759], ["H", "2a", 0.9758, 0.3635, 0.7408], ["O", "2a", 0.1947, 0.3918, 0.5673], ["O", "2a", 0.5503, 0.0635, 0.1175], ["O", "2a", 0.9492, 0.2113, 0.6874], ["O", "2a", 0.9994, 0.4036, 0.3305], ["N", "2a", 0.1447, 0.0341, 0.3987], ["N", "2a", 0.2793, 0.2299, 0.2291], ["F", "2a", 0.5764, 0.3394, 0.7842]], "relaxed_in": "r²SCAN+rVV10", "before_relaxation": {"source": "a measured one from the Crystallography Open Database", "space_group": "Pc", "cell": {"a": 6.809, "b": 4.84, "c": 11.946, "beta": 92.22}, "sites": [["C", "2a", 0, 0.0101, 0], ["C", "2a", 0.0287, 0.2102, 0.5891], ["C", "2a", 0.1144, 0.2258, 0.3378], ["C", "2a", 0.3107, 0.1477, 0.915], ["C", "2a", 0.4274, 0.087, 0.2503], ["C", "2a", 0.4467, 0.1137, 0.8395], ["H", "2a", 0.0119, 0.1913, 0.0343], ["H", "2a", 0.2408, 0.3686, 0.2094], ["H", "2a", 0.3269, 0.2841, 0.9694], ["H", "2a", 0.8689, 0.0056, 0.4657], ["H", "2a", 0.9164, 0.3303, 0.7114], ["O", "2a", 0.1766, 0.3555, 0.5939], ["O", "2a", 0.539, 0.1213, 0.1749], ["O", "2a", 0.8835, 0.2288, 0.6591], ["O", "2a", 0.9766, 0.3756, 0.3399], ["N", "2a", 0.1457, 0.0178, 0.4136], ["N", "2a", 0.2587, 0.2427, 0.2595], ["F", "2a", 0.6035, 0.2785, 0.8387]]}}, "notes_on_the_results": {"notes": ["In a separate calculation of its elastic constants at 0 K, a strain lowered the structure's energy, so it came out mechanically unstable. These values are for it undistorted.", "The crystal's relaxation moved far from the starting structure.", "The strongest bonds, judged by their lengths, form separate C₆H₅O₄N₂F groups, and the shortest contact between those is H–O at 1.59 Å. Between atoms other than H it is O–O at 2.60 Å.", "Started from a learned potential's guess instead, DFT ends with 32 of the 36 atoms over 0.15 Å from the places that are given, by up to 1.06 Å for F, in a cell that is strained by up to 19%. That is 60 meV lower for all 36 atoms together, though on another k-mesh.", "No moments survive from a start with parallel spins.", "The band gap is indirect, from Γ to the zone-boundary point k = (0.5, 0.5, 0). The least direct gap lies at Γ. Here k is in the reciprocal axes of the conventional cell."]}, "run_times": {"relaxation_and_ground_state": ["The learned potential PET-MAD, first guess at the structure, which DFT may not use (36 atoms): 41 s on 4 vCPUs (AMD EPYC).", "r²SCAN+rVV10 single point, 2 runs (36 atoms, 24 k-points, spin-polarised): 13 to 14 s each on 16 vCPUs (AMD EPYC).", "r²SCAN+rVV10 relaxation, 7 runs (36 atoms): from 8 s (18 k-points, 2 steps) to 34 s (24 k-points, 14 steps) on 16 vCPUs (AMD EPYC), summing to 2.3 min.", "r²SCAN+rVV10 single point with band energies, 2 runs (36 atoms, 24 k-points): 11 s (bands at 20 k-points) and 20 s (bands at 69 k-points) on 16 vCPUs (AMD EPYC).", "Together these used 55 vCPU-minutes."]}}